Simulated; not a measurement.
{"formula": "Sn5W8O22", "space_group": "P6_3/m", "property": "point defect", "of": {"defect": "O vacancy", "site": ["O", "2a", 0, 0, 0.25]}, "method": {"name": "HSE06 supercell at one k-point, with the atoms held where r²SCAN left them after a search in PBEsol, and corrected for its size", "program": "VASP 6.6.1, with our DFT code for the band gap and the permittivities, and pydefect 0.10.1 for the correction", "known_error": "Seven anion vacancies' levels were 0.5 eV from measured ones on average."}, "notes": ["The remaining notes are on the crystal's structure and ground state.", "The gap in r²SCAN is typically 20 to 30% too narrow, by our tests."], "caution": "Some of these results are doubtful; see the notes after them.", "values": {"stable_charges": null, "transition_levels": null}, "structure": {"cell": {"a": 7.735, "c": 18.634}, "sites": [["Sn", "4f", "1/3", "2/3", 0.0681], ["Sn", "6h", 0.1153, 0.3109, 0.25], ["W", "4f", "1/3", "2/3", 0.6702], ["W", "12i", 0.0561, 0.2225, 0.5599], ["O", "2a", 0, 0, 0.25], ["O", "6h", 0.4656, 0.1657, 0.25], ["O", "12i", 0.0563, 0.2334, 0.1224], ["O", "12i", 0.1219, 0.465, 0.6246], ["O", "12i", 0.1336, 0.72, 0.0029]], "relaxed_in": "r²SCAN", "starting_structure": "a calculated one from the Open Quantum Materials Database"}, "ground_state": {"method": "r²SCAN", "program": "our DFT code", "energy_above_hull_meV_per_atom": 6, "magnetic_order": "none"}, "notes_on_the_results": {"notes": ["Charges from +2 to −2 were calculated, in a supercell of 210 atoms whose images lie 13.4 Å apart. There, at one mean-value k-point, away from Γ, VASP relaxed 17 defect structures with PBEsol, and then, with r²SCAN, the best at each charge that the defect held. A relaxation stops, often at its first step in the second functional, once it is predicted to gain under 4 meV more in the first or 8 meV in the second, and that gain is counted. One that runs out of steps may have up to 50 meV left. The size correction (after Kumagai and Oba) uses a static permittivity of 16 to 25 by axis. Of three sites it is on the one that is lowest at a charge of 0, by 0.69 and 1.38 eV in PBEsol. Its other charges were started only there, and on another site its levels may differ. Of the five sites that O has, only three were calculated.", "VASP then ran HSE06 on five of the defect's structures and on the perfect cell, with the atoms held. Those are the states that were stable in r²SCAN or might become so, and the hybrid hasn't tested any other charge. The valence-band top is the perfect cell's highest level, moved by r²SCAN's step from its k-point to the true top, and the gap of 2.4 eV is HSE06's by our DFT code. These values leave out spin–orbit coupling, which narrows the ground state's gap by 0.07 eV.", "Its levels in HSE06 aren't settled, since not every run finished soundly.", "Counting from the valence-band top, the study from r²SCAN's energies, in the same gap, has (+2/+1) at 1.04 eV; (+1/0) at 1.35 eV.", "These further numbers aren't settled. By HSE06's own states, at +2, +1, 0 and −1, (+2/+1) lies 1.15 eV above the valence-band top, (+1/0) lies 0.96 eV below the conduction-band bottom and (0/−1) lies 0.15 eV below the conduction-band bottom. The energy of so spread an electron depends on the cell. At its one k-point, the perfect crystal's lowest empty level lies 0.00 eV above the conduction-band bottom, and the electron gains up to 0.05 eV by exchange with itself."]}, "run_times": {"this_property": ["Our DFT code, HSE06 single point with band energies (70 atoms, 9 k-points, bands at 1 k-point): 3.8 min on 32 vCPUs (AMD EPYC).", "Our DFT code, r²SCAN single point with band energies (70 atoms, 32 k-points, bands at 4 k-points): 19 s on 16 vCPUs (AMD EPYC).", "Our DFT code, r²SCAN DFPT Γ-point phonons, permittivity and Born charges with their ground state (70 atoms, 32 k-points, further k-points of its own for the field's response): 17 min on 16 vCPUs (AMD EPYC).", "pydefect, finite-size charge corrections, 18 runs: 2 to 4 s each on 4 vCPUs, summing to 57 s.", "Its runs, timed or not, include those on the perfect crystal, and the semilocal search for the defect's structures."]}}